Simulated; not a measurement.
{"formula": "CaBi3O7", "space_group": "Pnma", "property": "Bader charges", "method": {"name": "r²SCAN, with Bader's analysis of the density", "program": "our DFT code", "known_error": "In our tests on over 100 crystals, our DFT code's and VASP's mean charges of an element differed by 0.01 e in the median, and by about 0.3 e at most, in perchlorates, where our DFT code's match a calculation with all the electrons."}, "notes": ["Sites are numbered by element in the order of the structure's list, and are given only where an element's atoms differ by 0.05 e or more.", "A Bader charge is not an oxidation state: in a salt it's usually smaller, and in an alloy it also counts how the atoms share the space.", "Our own script averages the atoms' charges, and gives any maximum of the density on a bond between two like atoms of a non-metal or metalloid to those atoms.", "Electrons between the atoms, as in an electride, count as an atom's unless the density has a maximum there.", "The values leave out spin–orbit coupling."], "caution": "The crystal's structure or ground state is in some doubt; see the notes after the results.", "structure": {"cell": {"a": 10.975, "b": 10.996, "c": 5.638}, "sites": [["Ca", "4c", 0.1526, 0.25, 0.2], ["Bi", "4c", 0.36, 0.25, 0.7037], ["Bi", "8d", 0.1288, 0.0125, 0.6631], ["O", "4c", 0.0429, 0.25, 0.8201], ["O", "8d", 0.0431, 0.0832, 0.3418], ["O", "8d", 0.2107, 0.6244, 0.9642], ["O", "8d", 0.2138, 0.6281, 0.4552]], "relaxed_in": "r²SCAN", "starting_structure": "a calculated one from the Alexandria database"}, "values": {"mean_charges_e": {"Ca": 1.63, "Bi": 2.2, "O": -1.18}, "charges_of_unlike_sites_e": {"Bi1": 2.45, "Bi2": 2.08, "O1": -1.14, "O2": -1.21, "O3": -1.16, "O4": -1.18}, "mean_basin_volumes_Å3": {"Ca": 12.0, "Bi": 17.1, "O": 15.3}}, "ground_state": {"method": "r²SCAN", "program": "our DFT code", "energy_above_hull_meV_per_atom": 112, "magnetic_order": "none"}, "notes_on_the_results": {"notes": ["The remaining notes are on the crystal's structure and ground state.", "The ground state's Fermi level lies about 0.4 eV below a gap of about 0.4 eV, with 4 holes between them for every 44 atoms.", "By the formula's charges, its Bi has a partly filled s shell, so in the real crystal those ions may split into two valences and open a gap. In our tests BaBiO₃, SrBiO₃ and BiO₂ were metals with one Bi site, but had gaps in lower forms with two."]}, "run_times": {"this_property": ["Our DFT code, r²SCAN single point with Bader charges (44 atoms, 160 k-points): 63 s on 16 vCPUs (AMD EPYC)."]}}